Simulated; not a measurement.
{"formula": "LaAl3H12", "space_group": "R-3m", "property": "orbital make-up of the electronic states", "method": {"name": "r²SCAN, with Löwdin's projections of the states", "program": "our DFT code", "known_error": "In our tests on 61 crystals, our DFT code and VASP agreed within 0.05 eV on a centre and 1 point on a share nine times in ten, but another choice of orbitals often changes a share by 10 to 60% of itself, and typically moves a centre by 0.1 eV, or by 0.3 for an early metal's d and 0.7 for a metal's p."}, "notes": ["Our DFT code projects the states on free atoms' orbitals, made orthogonal by Löwdin's method, and our own script averages over energy, so counts and shares are approximate.", "A shell's centre is the mean energy of the middle 80% of its filled states, over all its element's atoms, and its marks are the means around their 10% and 90% points. Its count includes its share of the bonds, so a formally empty shell has one too.", "Energies are from the valence-band top, and states are counted down to −12 eV, or −17 for La 5d and Al 3p. A shell may have gaps between its marks, so its centre is a mean and needn't be a level. Weight in a distant band can pull a mark far out, and the centre too.", "The shares of the highest filled and the lowest empty state are means over any states that are degenerate with them. Those within 0.3 eV can differ, since a flatter band nearby can outweigh that state.", "The rest of the states lies in shells that aren't named, such as most elements' outer s, or in no orbital, as between the atoms. Most metals' empty p shells aren't projected on, so their neighbours' counts and shares take in part of that weight.", "The d shell of La is wide enough to take in part of the neighbours' states, so its weight in the filled states can be too high.", "The f shell of La is empty in the free atom, so its count is mixed in from other states, and its weight in the filled states depends much on the projection.", "r²SCAN puts the empty f levels of La too low, so their share of the lowest empty states can be too high.", "The remaining notes are on the crystal's structure and ground state.", "The gap in r²SCAN is typically 20 to 30% too narrow, by our tests."], "values": {"filled_shells": {"La 5d": {"electrons_per_atom": 1.9, "centre_eV": -2.68, "lower_mark_eV": -5.7, "upper_mark_eV": -0.8}, "La 4f": {"electrons_per_atom": 0.3, "centre_eV": -0.98, "lower_mark_eV": -2.9, "upper_mark_eV": -0.2}, "Al 3p": {"electrons_per_atom": 1.7, "centre_eV": -2.97, "lower_mark_eV": -6.3, "upper_mark_eV": -1.5}, "H 1s": {"electrons_per_atom": 1.2, "centre_eV": -2.55, "lower_mark_eV": -6.1, "upper_mark_eV": -0.5}}, "shares_within_0.3_eV_of_the_valence_band_top_percent": {"H 1s": 86, "La 4f": 6, "Al 3p": 3, "La 5d": 2, "the rest": 3}, "shares_within_0.3_eV_of_the_conduction_band_bottom_percent": {"La 4f": 58, "Al 3p": 18, "H 1s": 6, "La 5d": 3, "the rest": 14}, "shares_of_the_highest_filled_state_percent": {"H 1s": 89, "La 4f": 7, "Al 3p": 1, "the rest": 3}, "shares_of_the_lowest_empty_state_percent": {"La 4f": 54, "Al 3p": 23, "H 1s": 7, "the rest": 16}}, "structure": {"cell": {"a": 6.81, "c": 14.786}, "sites": [["La", "3a", 0, 0, 0], ["Al", "9d", 0.5, 0, 0.5], ["H", "18h", 0.117, 0.883, 0.1398], ["H", "18h", 0.1438, 0.8562, 0.7237]], "relaxed_in": "r²SCAN", "starting_structure": "a calculated one from the Alexandria database"}, "ground_state": {"method": "r²SCAN", "program": "our DFT code", "energy_above_hull_meV_per_atom": 50, "magnetic_order": "none"}, "run_times": {"this_property": ["Our DFT code, r²SCAN single point with density of states (16 atoms, 5×5×5 k-mesh, 10×10×10 k-mesh for the density of states): 10 s on 16 vCPUs (Intel Xeon)."]}}